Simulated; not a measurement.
{"fragment": "Al(Me-amd)(C2H5)", "formula": "AlC6H14N2", "abbreviations": {"Me-amd": "N,N'-dimethylacetamidinate, C4H9N2"}, "face": "Ni₂Al₃(10-11)", "about": "Part of a network of reactions for the thermal atomic layer deposition of Ni2Al3 on itself. The slab was cut from the crystal at rev-vdW-DF2's lattice (a = 4.023, c = 4.895 Å), and is 8.5 Å thick, with its lowest 56% of atoms held and Al outermost. In rev-vdW-DF2 it had the lowest surface energy of 27 endings of 9 low-index faces that aren't polar, each in its smallest cell, at chemical potentials midway between those of the film's equilibria with its two neighbouring solids. In rev-vdW-DF2's tests of this slab with Cl, CO and an adatom, a finer k-mesh than the energies' moved an energy of adsorption by up to 0.01 eV (0.9%), a wider cell (where the site was the same) by 0.01 eV (0.9%), and more held layers by 0.04 eV (2.9%), where the percentages are of those energies' mean size.", "method": "Plane-wave PAW DFT. rev-vdW-DF2 made the structures and vibrations, from starts that learned potentials proposed, and r²SCAN+rVV10, optB88-vdW and RPBE are single points on those structures. optB88-vdW is close kin to rev-vdW-DF2, so their agreement shows little, and RPBE has no dispersion, so it binds large fragments too weakly. A star marks what is adsorbed. Each fragment is alone in its cell on a clean face, where a film that grows is crowded and rough. Energies are electronic, with no zero-point energy unless they say so. The slab is Al60Ni30, with its lowest 50 atoms held, in a cell of 1.21 nm² by 27.5 Å, with a dipole correction. Its k-mesh is 2×2 shifted for structures and 3×3 for energies, which are extrapolated from a Gaussian smearing of 0.2 eV. Each energy had a search for lower electronic states. rev-vdW-DF2's also tested for a magnet, and the other methods have spin only where it found one. Free molecules and solids were relaxed in rev-vdW-DF2 too, in cells and meshes of their own, and each method has one cutoff for them and the slab. Atoms count as bonded within 1.22 times the sum of their covalent radii plus 0.1 Å, and hollows of different stacking aren't told apart. Wavenumbers are with the slab held still, so by the reduced mass the stretch of a bond to one of its atoms is too low, by up to about half where that atom is much the lighter.", "search": "The learned potential PET-MAD relaxed 112 starts, which were made by docking it at random sites. It then tried 96 changes to the lowest. Another learned potential relaxed 144 more starts. DFT relaxed 5 of the proposed structures.", "known_errors": ["Against 9 binding energies of H, O and small molecules on Ru, Rh and Ir, derived from measurements, the mean absolute error was 0.33 eV (29% of the mean size) in rev-vdW-DF2, 0.49 (43%) in r²SCAN+rVV10, 0.33 (29%) in optB88-vdW and 0.29 (25%) in RPBE. In rev-vdW-DF2, all of them were too strong. RPBE's error is mostly that of NH₃ and two alkanes, which it binds too weakly or not at all. In rev-vdW-DF2, 7 differences between them of over 0.2 eV (0.61 on average) were 25% off, and 100% had the right sign. So rev-vdW-DF2 missed our pass mark (0.2 eV and 25%, with differences under 50% off and 85% right in sign). Trends between faces are barely tested. No measured case had a halogen, a precursor or a large ligand, or was on Mo or a compound.", "In all 26 whole reactions that were checked against tabulated enthalpies (of metal halides, carbonyls and RuO₄), all four methods put the way from the gaseous precursor to the film too far uphill, by a mean 1.6 to 1.9 eV a molecule (47% to 57% of the mean size). Their spread doesn't show this error, and how it's shared among the steps is unknown.", "A random 75 early fragments were searched again, about three times as hard and from another seed. In rev-vdW-DF2 that found a state over 0.1 eV lower (3% of a mean formation energy) in 6 of them, by at most 0.8 eV. The larger ones among them had had about 50 to 65 starts on PET-MAD, where later ones have 112."], "first_starts_that_became_something_else_on_PET-MAD": {"Al(CH3CNCH3)(C2H5)(CH3N)*": 4, "Al(Me-amd)* + C2H5*": 1}, "formation_energy_eV": {"reaction": "Al(solid) + 6 CH4(g) + 2 NH3(g) → Al(Me-amd)(C2H5)* + 8 H2(g)", "rev-vdW-DF2": 2.54, "r²SCAN+rVV10": 3.18, "optB88-vdW": 2.14, "RPBE": 5.17, "range": "3.03 eV, 93% of their mean size (1.04 eV without RPBE)", "signs": "agree"}, "in_rev-vdW-DF2": {"bonded": "Al to 3 Al; N to 1 Al (×2); C to 1 Al", "bonds_to_the_slab_Å": {"Al1–Al(s)": [2.56, 3.06, 3.07], "N13–Al(s)": [1.99], "C14–Al(s)": [2.06], "N19–Al(s)": [1.99]}, "own_bonds_Å": {"Al1–C2": 1.98, "C2–C5": 1.54, "Al1–N13": 1.96, "C9–N13": 1.48, "Al1–C14": 2.52, "N13–C14": 1.55, "C14–C15": 1.52, "Al1–N19": 1.97, "C14–N19": 1.55, "N19–C20": 1.48}, "bader_charge_e": "not given, as its basins were doubtful", "work_function_eV": {"clean": 3.87, "with_it": 3.49}, "largest_move_of_a_slab_atom_Å": 0.38, "poses_and_their_eV_above_it_on_the_structures_mesh": [["Al to 3 Al; N to 1 Al (×2); C to 1 Al", 0.0], ["Al to 3 Al; N to 1 Al (×2); C to 1 Al", 0.06], ["Al to 3 Al; N to 1 Al (×2); C to 1 Al", 0.1]], "structure_Å": "Al1 0.00 0.00 2.29; C2 -0.48 -0.81 4.03; H3 0.15 -0.36 4.82; H4 -1.52 -0.51 4.26; C5 -0.36 -2.34 4.07; H6 0.67 -2.68 3.86; H7 -0.66 -2.77 5.04; H8 -1.00 -2.81 3.30; C9 -1.01 2.70 3.05; H10 -2.07 2.40 2.99; H11 -0.96 3.78 2.87; H12 -0.67 2.50 4.08; N13 -0.25 1.93 2.04; C14 1.29 2.14 1.98; C15 1.80 2.99 3.13; H16 1.57 2.60 4.14; H17 2.89 3.10 3.06; H18 1.38 4.01 3.06; N19 1.83 0.69 2.04; C20 2.86 0.37 3.05; H21 3.08 -0.71 2.98; H22 3.80 0.92 2.86; H23 2.53 0.58 4.08; Al(s) -0.43 -0.72 -0.13; Al(s) -1.00 2.00 0.20; Al(s) 2.25 0.06 0.20; Al(s) 1.73 2.89 0.11"}, "run_times": ["a search for a fragment's poses with the learned potential PET-MAD (113 atoms): 1,474 s on 16 vCPUs (AMD EPYC).", "relaxations with a learned potential, and not DFT (113 atoms): 34 s on one shared H100.", "rev-vdW-DF2 relaxation of a slab, 6 runs (90 to 113 atoms): 31 to 1,198 s each on 16 vCPUs (AMD EPYC, Intel Xeon).", "rev-vdW-DF2 single point on a slab, with a search for lower electronic states, 3 runs (90 to 113 atoms): 22 to 587 s each on 16 vCPUs (AMD EPYC, Intel Xeon).", "r²SCAN+rVV10 single point on a slab, with a search for lower electronic states, 2 runs (90 to 113 atoms): 178 to 209 s each on 16 vCPUs (AMD EPYC, Intel Xeon).", "optB88-vdW single point on a slab, with a search for lower electronic states, 2 runs (90 to 113 atoms): 67 to 123 s each on 16 vCPUs (AMD EPYC, Intel Xeon).", "RPBE single point on a slab, with a search for lower electronic states, 2 runs (90 to 113 atoms): 62 to 205 s each on 16 vCPUs (AMD EPYC, Intel Xeon).", "rev-vdW-DF2 force constants of an adsorbate by finite differences in the DFT code, 4 runs (113 atoms): 524 to 764 s each on 16 vCPUs (AMD EPYC, Intel Xeon)."]}